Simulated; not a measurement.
{"formula": "Tl3Ce2PuS6", "space_group": "C2/m", "property": "refractive index and optical absorption", "method": {"name": "r²SCAN+rVV10 by independent particles, moved to HSE06's gap, without excitons, local fields, phonons or spin–orbit coupling", "program": "dft", "known_error": "We have no test on magnets, and in our tests on 54 other crystals with direct gaps over 1.2 eV, it missed the refractive index measured below the gap by 3% on average."}, "notes": ["Spin–orbit coupling, which is left out, splits a partly filled f shell, and may change the gap and this spectrum markedly.", "The onsets share the error of HSE06's gap. We have no test on such magnets, and in our tests on four magnetic dioxides of actinides HSE06 missed the measured gap by 0.3 eV on average.", "Coordinates of k are in the reciprocal axes of the conventional cell.", "The remaining notes are on the crystal's structure and ground state.", "r²SCAN leaves the 4f electron of trivalent Ce at the Fermi level, which can make an insulator a metal. A partly filled 4f shell has several states in r²SCAN, and a calculation can end in one that is up to 0.1 eV per atom above the lowest.", "A partly filled 5f shell has several states in r²SCAN, and a calculation can end in one that is up to 0.1 eV per atom above the lowest, with another gap and another ranking of the magnetic orders.", "r²SCAN puts the filled 5f levels of plutonium too high and the empty ones too low, so the real gap may be much wider than r²SCAN's.", "r²SCAN+rVV10 can choose the wrong magnetic order, or give one to a crystal that really has none."], "caution": "Some of these results are doubtful; see the notes after them.", "structure": {"cell": {"a": 7.205, "b": 12.527, "c": 7.758, "beta": 108.14}, "sites": [["Tl", "2a", 0, 0, 0], ["Tl", "4g", 0, 0.3331, 0], ["Ce", "4h", 0, 0.1667, 0.5], ["Pu", "2d", 0, 0.5, 0.5], ["S", "4i", 0.2409, 0, 0.706], ["S", "8j", 0.2318, 0.3358, 0.7042]], "relaxed_in": "r²SCAN+rVV10", "starting_structure": "a calculated one from the Alexandria database"}, "values": {"refractive_index_at_long_wavelengths": 2.34, "electronic_permittivity": 5.49, "refractive_index_at_589_nm": 2.44, "refractive_index_at_589_nm_by_polarisation": {"nearly perpendicular to the ab plane": 2.4, "at 5° from a": 2.44, "along b": 2.47}, "birefringence_at_long_wavelengths": 0.046, "birefringence_at_589_nm": 0.074, "abbe_number": null, "onset_of_direct_absorption_at_1_per_μm_eV": 2.71, "onset_above_band_gap_eV": 0.2, "onset_of_direct_absorption_at_10_per_μm_eV": 4.26, "direct_absorption_at_589_nm_per_μm": 0, "efficiency_of_an_ideal_solar_cell_0.5_μm_thick_by_direct_absorption_percent": 5.4}, "ground_state": {"method": "r²SCAN+rVV10", "program": "dft", "energy_above_hull_meV_per_atom": 0, "magnetic_order": "ferromagnetic", "kind_of_order_is_decided_in_this_method": false}, "notes_on_the_results": {"notes": ["Every transition is moved up by 2.37 eV, which makes the least direct gap 2.71 eV, as in HSE06. The band gap in HSE06 is 2.52 eV, and without a phonon or the flip of a spin nothing is absorbed between the two.", "The transition across r²SCAN+rVV10's least direct gap, at a point near k = (0.29, 0, −0.43), is forbidden or nearly so: its Kane energy 2|p|²/m is under 0.01 eV. No transition at that point up to 3.0 eV higher has a mean Kane energy of 1 eV.", "Some polarisation reaches 1 per μm at 2.71 eV, and at 2.87 eV all of them do, a spread of 0.16 eV. The first polarisation lies along b and the last at 42° from c, 90° apart.", "Up to 10 eV, the mean ε₂, smoothed by 0.1 eV, has peaks of 0.47 at 3.5 eV and 12 at 7.1 eV.", "The mean index rises by 0.0956 from 656 to 486 nm, for an Abbe number of 15.0, which doesn't count, since the crystal absorbs at or near those wavelengths.", "Sunlight (AM1.5G) offers 6.0 mA/cm² above the band gap of 2.52 eV, of which a film 500 nm thick on a mirror, with no reflection at its front, absorbs 2.7 by direct transitions. With only the radiative loss of a perfect absorber with that gap, a film's efficiency would be 5.4%. That is as uncertain as the absorption near the edge.", "The shift exceeds the gap that it corrects, so the strength of the absorption near the edge is uncertain. Where that absorption is strong, the index is uncertain too, even at long wavelengths. In a magnet one shift for all transitions is crude, and those within an ion's own shell, which colour many such crystals, are missing. With Tl and Pu, spin–orbit coupling could lower the edge by anything from almost nothing to about 1.2 eV, and no value from this spectrum is corrected for that. If p, d or f levels of Tl and Pu form a band edge, spin–orbit coupling mixes them, which can brighten a weak or forbidden transition, though not one that parity forbids, and can shrink the spread between polarisations. r²SCAN+rVV10 misplaces the f levels of Ce and Pu, so the transitions from or to them are unreliable.", "The remaining notes are on the crystal's structure and ground state.", "The ground state's moments on plutonium are the spins alone, without the orbital moments that spin–orbit coupling brings. The real moments on plutonium, and their order, may be quite different, or they may vanish.", "The magnetic order is undecided, since the states that were compared may fill their orbitals differently."]}, "run_times": {"this_property": ["HSE06 single point with band energies, 2 runs (12 atoms, 3×3×3 k-mesh, bands at 7 k-points, spin-polarised): 5.5 to 5.6 min each on 16 vCPUs (AMD EPYC).", "PBEsol+U single point, 2 runs (12 atoms, 8 k-points, spin-polarised): 25 s to 5.4 min each on 4 vCPUs (Intel Xeon).", "PBEsol+U search for the lowest filling of the orbitals (12 atoms, 8 k-points, spin-polarised, light settings): 2.9 min on 4 vCPUs (Intel Xeon).", "r²SCAN+rVV10 single point with independent-particle optics, 2 runs (12 atoms, 5×5×5 k-mesh, spin-polarised): 3.9 min (1 k-point for the optics, 52 empty bands) and 31 min (96 empty bands, k·p interpolation between the k-points) on 16 vCPUs (Intel Xeon).", "Together these used 13 vCPU-hours."]}}